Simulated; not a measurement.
{"material": "amorphous SiO₂/largely crystalline HfO₂ with an oxide layer of 75% Zr and 25% Na", "family": "dipole layers between amorphous silica and largely crystalline hafnia", "design": {"dopant": "Zr", "codopant": "Na", "share": 25}, "added_cations_1e14_per_cm2": {"Na": 1.81, "Zr": 5.44}, "method": "Learned potentials made this structure. NEP89 quenched the two films, and PET-MAD relaxed them, and then, with every mass set to 25 u, melted the middle of the stack at 5000 K, held it at 3200 K for 4.5 ps, cooled it to 1400 K in 9 ps and then to 100 K, and relaxed it. r²SCAN at 500 eV (PAW, Γ point, dipole correction) then relaxed it for up to 12 steps, towards 0.12 eV/Å. Atoms tagged 0 stayed where the potentials put them, and those tagged 2 moved as one body. The undoped stacks' and crystalline oxides' values were calculated beforehand in the DFT code, with the same PAW files. A threshold shift is the vacuum step of a blank, which is the same stack with a layer of HfO₂, less this stack's.", "check_against_measurements": "This method missed its check: for six elements, differences between mean shifts were 0.32 V off, where 0.25 was allowed and predicting no change gives 0.44. That supports a large change's direction, and not its size. The other quantities are unchecked. No measured shift was compared for Na. No measured shift was compared for Zr.", "limits": "There is no silicon channel, gate metal or fixed charge, and the layer was put at the interface by hand. The potentials have no explicit long-range electrostatics. PET-MAD's energies favour large dipoles more than r²SCAN's do, so it probably exaggerates differences between layers. The slab's free faces can set its gap. The melt's height is fixed by an assumed volume for each oxide, which the added thickness mostly repeats.", "note": "This is one small glass. Its step scatters from glass to glass by 0.6 to 1.2 V, depending on the layer, so only the mean of many is a prediction. A state's shares are as the DFT code divides it among the atoms, and another division would give other shares.", "zero_of_the_shifts": "The blank only adds HfO₂ to HfO₂, which should shift nothing, yet its vacuum step lies 0.26 ± 0.05 V from that of the stack with no layer, for an unknown cause. So the zero of these shifts is unsure by about that much, and those from the blank were mostly more negative than the measured ones.", "threshold_shift_of_all_cells_V": {"mean": -0.462, "standard_error": 0.076, "cells": 128, "mean_from_the_stack_with_no_layer": -0.198}, "r2SCAN": {"vacuum_step_hafnia_less_silica_eV": -2.882, "slab_gap_eV": 1.151, "highest_filled_state_shares": {"Si": 0.03, "O": 0.94, "Hf": 0.0, "Zr": 0.0, "Na": 0.02}, "lowest_empty_state_shares": {"Si": 0.0, "O": 0.33, "Hf": 0.1, "Zr": 0.57, "Na": 0.0}, "threshold_shift_V": 0.861, "largest_force_left_eV_per_angstrom": 0.056, "dopants": {"Na": {"effective_coordination_number": 2.74, "oxygen_bond_angstrom": 2.304, "share_of_its_oxygens_on_Si": 0.86, "share_of_its_oxygens_on_Hf": 0.14}, "Zr": {"effective_coordination_number": 5.42, "oxygen_bond_angstrom": 2.092, "share_of_its_oxygens_on_Si": 0.26, "share_of_its_oxygens_on_Hf": 0.7}}, "Si_O_Si_bridges": 43, "oxygens_on_one_Si": 10, "O_O_bonds": 0}, "structure_from_the_learned_potentials": {"cell_angstrom": [10.5, 10.5, 29.0], "elements": "Si O Si O Si O Si Si O O O Si O Si O O O Si O O O O Si O Si O O O O Si O O O O O O Si Si Si Si Si O O O O O Si O O O O O O O O O Si O O O Si Si O O O Si O Si O O Si Si O O Hf Hf O O Hf O Hf O O O O Hf Hf O Hf O Hf O O Hf O O O O O Hf O Hf O O O O Hf O O O O Hf O O Hf O O Hf Hf O O Hf O Hf Hf O Hf O O O Hf O O O Hf O O O O O O Hf Hf O O Zr O Zr Zr O O O O Na O O Zr O O O O Zr O Zr Na", "tags": "010100001111110111111101100110010010111010000111100000100001010011010010121221122121122112221112211121211111221211112211122212121221221222121222111111111111111111111", "positions_angstrom": [[3.743, 9.258, 7.253], [7.461, 2.701, 14.57], [0.996, 9.025, 6.411], [2.256, 6.466, 14.5], [5.669, 6.847, 7.419], [3.729, 0.395, 7.466], [1.188, 6.043, 6.092], [9.689, 3.949, 5.86], [7.171, 6.592, 12.623], [5.756, 8.801, 13.39], [9.526, 4.615, 16.423], [8.699, 1.325, 9.297], [1.176, 7.363, 10.036], [0.742, 6.133, 10.993], [6.398, 7.084, 8.844], [6.507, 3.099, 11.972], [2.286, 8.418, 12.617], [7.789, 3.784, 11.182], [0.344, 4.88, 10.003], [8.178, 7.96, 10.505], [8.572, 2.682, 10.255], [10.306, 9.085, 11.881], [3.985, 4.706, 6.213], [7.93, 9.778, 12.423], [1.524, 0.859, 14.166], [5.349, 4.508, 5.287], [6.988, 3.467, 7.121], [8.945, 0.013, 10.186], [4.848, 3.022, 14.097], [10.188, 5.199, 8.526], [9.614, 4.097, 7.488], [0.188, 0.118, 14.71], [8.946, 6.193, 8.811], [3.477, 3.138, 6.452], [4.432, 6.691, 13.087], [4.702, 2.614, 8.533], [6.265, 2.479, 13.505], [8.669, 5.925, 12.825], [2.794, 6.906, 13.028], [4.295, 1.884, 7.149], [8.838, 9.276, 11.208], [2.595, 9.152, 6.104], [4.532, 5.652, 7.464], [8.241, 4.316, 5.155], [0.747, 9.041, 8.022], [2.026, 5.87, 11.981], [5.942, 7.196, 13.567], [8.699, 4.329, 12.42], [9.931, 6.452, 11.91], [8.18, 1.117, 6.117], [0.695, 7.567, 5.745], [9.844, 1.242, 8.126], [0.072, 10.287, 5.923], [0.232, 5.026, 5.274], [1.799, 9.834, 10.376], [2.716, 5.594, 5.688], [6.854, 4.629, 5.97], [5.634, 1.477, 6.336], [7.288, 1.22, 8.528], [6.005, 0.903, 13.181], [9.772, 1.103, 6.475], [6.782, 10.029, 13.51], [5.046, 8.304, 6.916], [3.22, 8.6, 8.646], [7.329, 5.149, 10.403], [7.683, 6.611, 9.696], [6.85, 6.189, 6.479], [1.726, 8.674, 9.254], [0.929, 5.877, 7.703], [10.278, 2.436, 5.676], [1.351, 9.579, 11.906], [7.044, 1.832, 7.032], [7.482, 10.134, 14.962], [2.97, 3.02, 21.832], [8.031, 9.956, 19.695], [1.722, 6.512, 23.419], [5.825, 4.766, 23.842], [6.787, 6.83, 17.959], [2.601, 10.122, 19.779], [0.575, 4.763, 23.845], [1.722, 3.014, 23.418], [6.79, 1.205, 20.023], [8.22, 3.014, 21.833], [9.28, 3.079, 18.427], [1.505, 1.336, 20.048], [9.633, 8.262, 22.314], [6.972, 3.015, 23.419], [4.248, 3.078, 18.276], [5.41, 8.27, 18.53], [0.577, 8.263, 23.839], [4.384, 8.266, 22.314], [5.499, 10.016, 22.029], [9.329, 1.194, 20.12], [8.18, 3.106, 16.411], [1.341, 3.059, 18.085], [0.577, 1.265, 23.842], [8.219, 6.517, 21.832], [3.767, 4.719, 16.279], [1.492, 6.207, 17.879], [7.986, 6.556, 19.733], [3.018, 4.768, 23.791], [7.84, 2.946, 19.801], [0.248, 6.511, 22.029], [9.411, 1.472, 16.612], [4.171, 6.46, 18.23], [9.067, 6.095, 14.355], [0.137, 8.101, 18.076], [1.598, 8.315, 19.541], [0.25, 3.015, 22.028], [2.968, 10.014, 21.831], [4.088, 9.935, 18.389], [9.634, 4.762, 22.316], [4.05, 4.793, 20.177], [9.304, 8.126, 16.347], [0.111, 1.379, 18.465], [4.25, 8.243, 16.443], [8.269, 1.268, 23.79], [1.72, 10.013, 23.416], [3.062, 9.886, 16.523], [4.106, 8.167, 20.184], [1.518, 4.787, 19.98], [9.634, 1.265, 22.315], [5.826, 1.264, 23.844], [6.97, 6.515, 23.418], [2.742, 3.088, 19.716], [3.019, 8.265, 23.789], [2.764, 6.451, 19.763], [3.018, 1.266, 23.784], [9.316, 4.833, 20.2], [8.266, 4.766, 23.787], [4.384, 4.766, 22.315], [9.391, 6.446, 18.216], [8.269, 8.265, 23.791], [8.218, 10.016, 21.833], [0.066, 4.702, 18.499], [5.498, 3.015, 22.03], [2.969, 6.515, 21.832], [5.827, 8.267, 23.841], [1.678, 0.152, 17.848], [0.246, 10.014, 22.029], [9.353, 8.232, 20.077], [4.386, 1.265, 22.313], [6.972, 10.015, 23.42], [5.498, 6.517, 22.027], [4.058, 1.283, 20.132], [5.432, 4.761, 18.027], [6.801, 2.576, 17.886], [9.199, 10.102, 15.876], [8.116, 6.37, 16.157], [9.592, 9.95, 18.149], [1.513, 0.563, 12.566], [1.624, 8.377, 16.616], [6.467, 6.887, 15.059], [0.47, 4.717, 14.488], [4.336, 1.199, 16.54], [6.795, 4.724, 19.59], [5.356, 1.185, 18.465], [6.843, 4.7, 16.564], [6.636, 9.958, 18.122], [2.826, 0.093, 14.722], [1.792, 2.424, 14.649], [3.606, 2.817, 15.601], [6.805, 8.267, 20.046], [2.932, 6.685, 16.388], [4.673, 2.379, 10.587]]}, "structure_after_r2SCAN": {"cell_angstrom": [10.5, 10.5, 29.0], "elements": "Si O Si O Si O Si Si O O O Si O Si O O O Si O O O O Si O Si O O O O Si O O O O O O Si Si Si Si Si O O O O O Si O O O O O O O O O Si O O O Si Si O O O Si O Si O O Si Si O O Hf Hf O O Hf O Hf O O O O Hf Hf O Hf O Hf O O Hf O O O O O Hf O Hf O O O O Hf O O O O Hf O O Hf O O Hf Hf O O Hf O Hf Hf O Hf O O O Hf O O O Hf O O O O O O Hf Hf O O Zr O Zr Zr O O O O Na O O Zr O O O O Zr O Zr Na", "tags": "010100001111110111111101100110010010111010000111100000100001010011010010121221122121122112221112211121211111221211112211122212121221221222121222111111111111111111111", "positions_angstrom": [[3.743, 9.258, 7.253], [7.31, 2.602, 14.563], [0.996, 9.025, 6.411], [2.171, 6.4, 14.509], [5.669, 6.847, 7.419], [3.729, 0.395, 7.466], [1.188, 6.043, 6.092], [9.689, 3.949, 5.86], [7.099, 6.523, 12.624], [5.686, 8.722, 13.327], [9.297, 4.453, 16.448], [8.696, 1.306, 9.292], [1.142, 7.345, 10.043], [0.694, 6.109, 10.99], [6.398, 7.084, 8.844], [6.463, 3.058, 11.952], [2.233, 8.368, 12.667], [7.757, 3.744, 11.172], [0.314, 4.857, 10.007], [8.139, 7.924, 10.528], [8.568, 2.646, 10.278], [10.27, 9.009, 11.856], [3.985, 4.706, 6.213], [7.925, 9.706, 12.461], [1.314, 0.811, 14.155], [5.349, 4.508, 5.287], [6.988, 3.467, 7.121], [8.904, -0.006, 10.2], [4.717, 2.874, 14.03], [10.188, 5.199, 8.526], [9.614, 4.097, 7.488], [0.02, 0.023, 14.722], [8.946, 6.193, 8.811], [3.477, 3.138, 6.452], [4.349, 6.609, 13.079], [4.702, 2.614, 8.533], [6.164, 2.395, 13.442], [8.603, 5.873, 12.824], [2.72, 6.838, 13.037], [4.295, 1.884, 7.149], [8.805, 9.242, 11.2], [2.595, 9.152, 6.104], [4.532, 5.652, 7.464], [8.241, 4.316, 5.155], [0.747, 9.041, 8.022], [1.966, 5.825, 11.983], [5.852, 7.12, 13.537], [8.645, 4.272, 12.444], [9.883, 6.397, 11.939], [8.18, 1.117, 6.117], [0.695, 7.567, 5.745], [9.844, 1.242, 8.126], [0.072, 10.287, 5.923], [0.232, 5.026, 5.274], [1.804, 9.783, 10.399], [2.716, 5.594, 5.688], [6.854, 4.629, 5.97], [5.634, 1.477, 6.336], [7.288, 1.22, 8.528], [5.943, 0.82, 13.074], [9.772, 1.103, 6.475], [6.706, 9.952, 13.463], [5.046, 8.304, 6.916], [3.22, 8.6, 8.646], [7.336, 5.125, 10.406], [7.672, 6.586, 9.685], [6.85, 6.189, 6.479], [1.722, 8.645, 9.247], [0.929, 5.877, 7.703], [10.278, 2.436, 5.676], [1.307, 9.501, 11.902], [7.044, 1.832, 7.032], [7.316, 10.063, 14.962], [2.587, 2.879, 21.889], [7.702, 9.819, 19.735], [1.338, 6.371, 23.475], [5.441, 4.625, 23.899], [6.459, 6.665, 18.005], [2.284, 9.991, 19.821], [0.192, 4.622, 23.902], [1.339, 2.873, 23.475], [6.461, 1.087, 20.072], [7.836, 2.872, 21.89], [8.98, 2.938, 18.472], [1.163, 1.178, 20.122], [9.25, 8.121, 22.371], [6.588, 2.873, 23.476], [4.026, 2.978, 18.49], [5.101, 8.13, 18.569], [0.194, 8.122, 23.896], [4.001, 8.125, 22.371], [5.116, 9.875, 22.086], [8.987, 1.057, 20.172], [7.94, 2.96, 16.44], [1.043, 2.919, 18.174], [0.194, 1.124, 23.898], [7.835, 6.376, 21.889], [3.547, 4.494, 16.3], [1.183, 6.072, 17.916], [7.646, 6.404, 19.769], [2.635, 4.627, 23.847], [7.523, 2.818, 19.837], [-0.136, 6.37, 22.086], [9.19, 1.339, 16.637], [3.861, 6.298, 18.259], [8.95, 6.013, 14.379], [-0.172, 7.948, 18.134], [1.274, 8.189, 19.59], [-0.134, 2.874, 22.085], [2.585, 9.872, 21.888], [3.785, 9.811, 18.423], [9.251, 4.621, 22.372], [3.679, 4.688, 20.286], [9.076, 8.0, 16.383], [-0.19, 1.243, 18.536], [3.97, 8.126, 16.477], [7.886, 1.127, 23.847], [1.337, 9.872, 23.472], [2.788, 9.785, 16.572], [3.775, 8.029, 20.222], [1.176, 4.665, 20.035], [9.251, 1.124, 22.372], [5.443, 1.123, 23.901], [6.587, 6.374, 23.474], [2.432, 2.962, 19.781], [2.636, 8.123, 23.846], [2.448, 6.305, 19.807], [2.635, 1.125, 23.84], [8.973, 4.686, 20.249], [7.882, 4.624, 23.844], [4.001, 4.625, 22.372], [9.071, 6.3, 18.257], [7.886, 8.124, 23.847], [7.835, 9.875, 21.89], [-0.236, 4.561, 18.544], [5.115, 2.874, 22.087], [2.586, 6.374, 21.889], [5.444, 8.126, 23.898], [1.4, 0.049, 17.889], [-0.138, 9.872, 22.086], [9.015, 8.088, 20.12], [4.003, 1.123, 22.37], [6.589, 9.874, 23.476], [5.114, 6.376, 22.084], [3.711, 1.12, 20.202], [5.196, 4.629, 17.975], [6.52, 2.458, 17.9], [9.023, 9.984, 15.883], [7.938, 6.235, 16.137], [9.304, 9.814, 18.195], [1.406, 0.479, 12.58], [1.373, 8.267, 16.676], [6.334, 6.817, 15.049], [0.186, 4.384, 14.382], [4.085, 1.16, 16.619], [6.468, 4.582, 19.623], [5.037, 1.086, 18.53], [6.639, 4.583, 16.55], [6.329, 9.816, 18.186], [2.649, 0.179, 14.816], [1.521, 2.401, 14.563], [3.398, 2.65, 15.461], [6.477, 8.12, 20.091], [2.656, 6.562, 16.433], [4.764, 1.957, 10.487]]}, "run_times": ["melt and quench of 2 cells with the learned potential PET-MAD, 64 runs (165 atoms): 2,110 to 6,546 s each on 4 vCPUs (AMD EPYC, Intel Xeon).", "r²SCAN relaxation, 128 runs (165 atoms): 109 to 1,124 s each on 16 vCPUs (AMD EPYC, Intel Xeon).", "HSE06 single point, 4 runs (165 atoms): 453 to 757 s each on 16 vCPUs (AMD EPYC)."]}